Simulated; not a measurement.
{"formula": "KVF3", "space_group": "Pm-3m", "property": "electric field gradients and quadrupole couplings", "method": {"name": "r²SCAN+U (U = 1 eV on V)", "program": "dft", "known_error": "In our tests on 74 crystals, none a known magnet or with a U, 83 quadrupole couplings lay typically 10% from the measured ones, but small ones can be far off, and in four salts with nearly degenerate d orbitals Fe's Mössbauer splittings were mostly 1.6 to 3 times too large."}, "notes": ["The gradients are for atoms at rest. Vzz is the tensor's principal value of largest size.", "The gradients are those of the magnetic state, whose order, uneven filling of the orbitals or slight distortion can give a site a gradient or an asymmetry that the structure's symmetry forbids. Where it makes a site's atoms differ, the largest is given.", "The remaining notes are on the crystal's structure and ground state.", "In our tests on five chlorides and bromides, the gap in r²SCAN with a U was up to 1.5 eV too narrow. We have tested no fluoride, whose gap may be several eV too narrow.", "r²SCAN+U can choose the wrong magnetic order, or give one to a crystal that really has none."], "values": {"sites": {"K": {"Vzz_1e21_V_per_m2": 0.0}, "V": {"Vzz_1e21_V_per_m2": 0.0}, "F": {"Vzz_1e21_V_per_m2": 6.82, "asymmetry": 0.0, "Vzz_axis": "along ⟨100⟩ (towards a neighbouring V)"}}}, "structure": {"cell": {"a": 4.138}, "sites": [["K", "1a", 0, 0, 0], ["V", "1b", 0.5, 0.5, 0.5], ["F", "3c", 0, 0.5, 0.5]], "relaxed_in": "r²SCAN+U (U = 1 eV on V)", "starting_structure": "a measured one from the Crystallography Open Database"}, "ground_state": {"method": "r²SCAN+U", "program": "dft", "energy_above_hull_meV_per_atom": 0, "magnetic_order": "antiferromagnetic"}, "notes_on_the_results": {"notes": ["Among the atoms of F, Vzz lies along 3 different directions.", "By Löwdin's projections, F's p orbital along the axis of Vzz holds 1.84 electrons, and the two across it 1.95 each on average. These counts move charge from anions to cations, so they compare only between sites with like neighbours, and to about 0.03 electron. In our tests an imbalance of under 0.2 electron followed the gradient poorly."]}, "run_times": {"this_property": ["r²SCAN+U single point with electric field gradients (10 atoms, 7×7×7 k-mesh, spin-polarised): 13 s on 4 vCPUs (AMD EPYC).", "r²SCAN+U single point (10 atoms, 7×7×7 k-mesh, spin-polarised): 13 s on 4 vCPUs (AMD EPYC).", "Together these used 1.7 vCPU-minutes."]}}